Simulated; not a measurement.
{"material": "ZnS₀.₃₁₂₅Se₀.₅Te₀.₁₈₇₅/AlAs₀.₇₅P₀.₁₈₇₅Sb₀.₀₆₂₅ on Ge(110)", "family": "junctions between semiconductors of different families", "design": {"substrate": "Ge", "face": "110", "first": "ZnS0.3125Se0.5Te0.1875", "second": "AlAs0.75P0.1875Sb0.0625"}, "junction": "ZnS₀.₃₁₂₅Se₀.₅Te₀.₁₈₇₅/AlAs₀.₇₅P₀.₁₈₇₅Sb₀.₀₆₂₅ on Ge(110)", "substrate": "Ge", "face": "110", "method": "VASP. Each layer is strained to the substrate's lattice and relaxed in r²SCAN+rVV10. Its band edges are HSE06's, plus the shift that spin–orbit coupling gives the valence edge in r²SCAN. A superlattice of the two, relaxed in r²SCAN, lines them up. An alloy's conduction edge is the centre of its lowest unfolded valley. Its valence edge comes from the centre of its cell's three top levels, split again by the standard three-band formula, with its parents' calculated splitting under this strain and the cell's own strength of spin–orbit coupling.", "check_against_measurements": {"summary": "Against 14 measured junctions between families, the barrier for holes missed by 0.38 eV on average and by up to 0.75. Ten have germanium or its tin alloy as one side, six of them from one laboratory, and all ten steps came out too large in size. Only two join a III–V to a II–VI, and both came out about 0.2 eV too small. The other two, with silicon and copper chloride, came out 0.6 eV too small, and silicon-rich layers were left out of these rules after that was seen. Ten were measured on (001), where the offset depends on the interface's make-up, and all were calculated on (110). Barriers for electrons missed by 0.34 on average, their changes were no better than predicting none, and the gaps weren't scored.", "properties": {"barrier for holes": {"bar": "missed, with values 0.38 eV off on average against a bar of 0.34, though its error in a change is 0.17 where predicting no change has 0.49", "least_change_taken_as_resolved": "0.65 eV"}}, "failed": {"barrier for electrons": "an error in a change of 0.34 eV, against a bar of 0.17 and 0.33 for predicting no change"}}, "limits": "The atoms are at rest and the interfaces abrupt. Each layer is taken as coherent and uniform, whether or not it could be grown so. This method's gaps are mostly too small, by up to about 0.3 eV in cubic III–V compounds, 0.5 in cubic II–VI ones and 0.9 in ZnO, so it can close a narrow gap that is really open. Real interfaces between families mix and dope each other, which is left out. Against the centre of the top levels in cells of 256 atoms, in r²SCAN without spin–orbit coupling, an alloy's valence edge was mostly within 0.04 eV, but up to 0.12 too low in alloys of very unlike anions, whose highest, partly localised level lay up to 0.18 above it. The small cell also mixes the valleys, so the conduction edge can lie 0.3 eV above the cell's lowest level, and is then uncertain by about 0.1.", "definition": "A barrier is the step in energy that a carrier meets in passing from the first layer into the second, as the mean of the superlattice's two interfaces. For electrons it is the second layer's conduction edge less the first's, and for holes the first layer's valence edge less the second's.", "barriers_eV": {"HSE06": {"electrons": 0.108, "holes": -0.417}, "HSE06 with spin–orbit coupling": {"electrons": 0.108, "holes": -0.374}}, "alignment_as_calculated": "of type II, with electrons in the first layer and holes in the second, whose edges lie 1.73 eV apart, though its smaller barrier is near enough to zero for the method's error to change the type", "first_layer": {"material": "ZnS0.3125Se0.5Te0.1875", "cell": "one special quasirandom structure of 32 atoms", "unstrained_a_by_Vegards_law_A": 5.643, "mean_strain_in_plane_percent": 0.12, "strain_along_growth_axis_percent": -0.01, "mean_tensile_stress_in_plane_GPa": 0.2, "mean_bond_lengths_A": {"Zn–S": 2.362, "Zn–Se": 2.452, "Zn–Te": 2.582}, "band_gap_eV": {"HSE06": 2.25, "HSE06 with spin–orbit coupling": 2.105}, "HSE06_valleys_above_conduction_edge_eV": {"Γ": [0.0], "L": [1.17, 1.16, 1.17, 1.18], "X": [1.3, 1.3, 1.25], "Δ": [1.41, 1.41, 1.36]}, "splitting_of_top_two_valence_bands_from_its_parents_under_this_strain_eV": 0.008, "small_cells_own_highest_level_above_the_valence_edge_eV": 0.18, "structure_before_relaxing": {"cell_A": [[7.99, 0.0, 0.0], [0.0, 11.3, 0.0], [0.0, 0.0, 7.974]], "symbols": ["Zn", "S", "Zn", "Se", "Zn", "Se", "Zn", "Te", "Zn", "Se", "Zn", "S", "Zn", "Se", "Zn", "Te", "Zn", "S", "Zn", "Se", "Zn", "S", "Zn", "Se", "Zn", "S", "Zn", "Se", "Zn", "Se", "Zn", "Te"], "positions_A": [[0.0, 0.0, 0.997], [0.0, 1.412, 2.99], [1.998, 2.825, 2.99], [1.998, 4.238, 0.997], [0.0, 0.0, 4.984], [0.0, 1.412, 6.978], [1.998, 2.825, 6.978], [1.998, 4.238, 4.984], [0.0, 5.65, 0.997], [0.0, 7.062, 2.99], [1.998, 8.475, 2.99], [1.998, 9.888, 0.997], [0.0, 5.65, 4.984], [0.0, 7.062, 6.978], [1.998, 8.475, 6.978], [1.998, 9.888, 4.984], [3.995, 0.0, 0.997], [3.995, 1.412, 2.99], [5.993, 2.825, 2.99], [5.993, 4.238, 0.997], [3.995, 0.0, 4.984], [3.995, 1.412, 6.978], [5.993, 2.825, 6.978], [5.993, 4.238, 4.984], [3.995, 5.65, 0.997], [3.995, 7.062, 2.99], [5.993, 8.475, 2.99], [5.993, 9.888, 0.997], [3.995, 5.65, 4.984], [3.995, 7.062, 6.978], [5.993, 8.475, 6.978], [5.993, 9.888, 4.984]]}, "structure_after_relaxing": {"cell_A": [[7.99, 0.0, 0.0], [0.0, 11.3, 0.0], [0.0, 0.0, 7.98]], "symbols": ["Zn", "S", "Zn", "Se", "Zn", "Se", "Zn", "Te", "Zn", "Se", "Zn", "S", "Zn", "Se", "Zn", "Te", "Zn", "S", "Zn", "Se", "Zn", "S", "Zn", "Se", "Zn", "S", "Zn", "Se", "Zn", "Se", "Zn", "Te"], "positions_A": [[0.055, -0.043, 1.063], [-0.008, 1.427, 2.918], [2.001, 2.664, 2.895], [2.016, 4.208, 1.021], [0.005, 0.213, 4.912], [-0.008, 1.423, 7.045], [2.074, 2.725, 7.088], [2.013, 4.201, 4.972], [-0.01, 5.57, 1.001], [-0.004, 7.058, 2.937], [2.07, 8.424, 2.845], [2.023, 9.924, 1.023], [-0.084, 5.706, 4.986], [0.001, 7.053, 7.039], [2.005, 8.489, 7.142], [2.015, 9.915, 4.973], [3.954, 0.024, 1.003], [4.002, 1.42, 2.929], [5.986, 2.729, 2.962], [5.968, 4.199, 1.014], [3.988, 0.268, 4.987], [4.007, 1.415, 7.047], [5.921, 2.795, 7.001], [5.97, 4.198, 4.964], [4.0, 5.638, 1.061], [3.995, 7.049, 2.933], [5.916, 8.382, 2.888], [5.977, 9.932, 1.023], [4.071, 5.765, 4.916], [3.999, 7.049, 7.033], [5.993, 8.453, 7.09], [5.974, 9.925, 4.968]]}}, "second_layer": {"material": "AlAs0.75P0.1875Sb0.0625", "cell": "one special quasirandom structure of 32 atoms", "unstrained_a_by_Vegards_law_A": 5.659, "mean_strain_in_plane_percent": -0.16, "strain_along_growth_axis_percent": 0.08, "mean_tensile_stress_in_plane_GPa": -0.2, "mean_bond_lengths_A": {"Al–As": 2.453, "Al–P": 2.391, "Al–Sb": 2.587}, "band_gap_eV": {"HSE06": 1.942, "HSE06 with spin–orbit coupling": 1.839}, "HSE06_valleys_above_conduction_edge_eV": {"X": [0.0, 0.01, 0.0], "Δ": [0.15, 0.14, 0.12], "L": [0.86, 0.86, 0.84, 0.84], "Γ": [0.92]}, "splitting_of_top_two_valence_bands_from_its_parents_under_this_strain_eV": 0.014, "small_cells_own_highest_level_above_the_valence_edge_eV": 0.028, "structure_before_relaxing": {"cell_A": [[7.99, 0.0, 0.0], [0.0, 11.3, 0.0], [0.0, 0.0, 8.011]], "symbols": ["Al", "As", "Al", "As", "Al", "As", "Al", "As", "Al", "As", "Al", "As", "Al", "Sb", "Al", "As", "Al", "As", "Al", "P", "Al", "P", "Al", "As", "Al", "As", "Al", "As", "Al", "P", "Al", "As"], "positions_A": [[0.0, 0.0, 1.001], [0.0, 1.412, 3.004], [1.998, 2.825, 3.004], [1.998, 4.238, 1.001], [0.0, 0.0, 5.007], [0.0, 1.412, 7.009], [1.998, 2.825, 7.009], [1.998, 4.238, 5.007], [0.0, 5.65, 1.001], [0.0, 7.062, 3.004], [1.998, 8.475, 3.004], [1.998, 9.888, 1.001], [0.0, 5.65, 5.007], [0.0, 7.062, 7.009], [1.998, 8.475, 7.009], [1.998, 9.888, 5.007], [3.995, 0.0, 1.001], [3.995, 1.412, 3.004], [5.993, 2.825, 3.004], [5.993, 4.238, 1.001], [3.995, 0.0, 5.007], [3.995, 1.412, 7.009], [5.993, 2.825, 7.009], [5.993, 4.238, 5.007], [3.995, 5.65, 1.001], [3.995, 7.062, 3.004], [5.993, 8.475, 3.004], [5.993, 9.888, 1.001], [3.995, 5.65, 5.007], [3.995, 7.062, 7.009], [5.993, 8.475, 7.009], [5.993, 9.888, 5.007]]}, "structure_after_relaxing": {"cell_A": [[7.99, 0.0, 0.0], [0.0, 11.3, 0.0], [0.0, 0.0, 8.01]], "symbols": ["Al", "As", "Al", "As", "Al", "As", "Al", "As", "Al", "As", "Al", "As", "Al", "Sb", "Al", "As", "Al", "As", "Al", "P", "Al", "P", "Al", "As", "Al", "As", "Al", "As", "Al", "P", "Al", "As"], "positions_A": [[0.0, -0.003, 0.992], [-0.009, 1.424, 2.997], [2.021, 2.812, 3.001], [2.03, 4.212, 1.001], [-0.006, 0.006, 5.016], [-0.008, 1.427, 7.015], [2.04, 2.788, 7.012], [2.035, 4.208, 5.006], [-0.047, 5.518, 1.085], [-0.007, 7.053, 2.991], [2.012, 8.476, 2.997], [2.028, 9.915, 1.006], [-0.001, 5.554, 4.916], [-0.004, 7.054, 7.015], [2.139, 8.513, 7.015], [2.028, 9.916, 5.002], [3.995, 0.062, 0.972], [4.003, 1.418, 2.998], [5.966, 2.847, 2.962], [5.955, 4.207, 1.002], [4.002, 0.072, 5.036], [4.004, 1.426, 7.016], [5.95, 2.823, 7.051], [5.957, 4.205, 5.006], [4.036, 5.649, 0.966], [4.002, 7.047, 2.996], [5.978, 8.485, 3.004], [5.963, 9.915, 1.006], [3.999, 5.686, 5.044], [4.004, 7.045, 7.018], [5.855, 8.523, 7.008], [5.963, 9.916, 5.002]]}}, "superlattice_before_relaxing": {"cell_A": [[7.99, 0.0, 0.0], [0.0, 11.3, 0.0], [0.0, 0.0, 31.979]], "symbols": ["Zn", "S", "Zn", "Se", "Zn", "Se", "Zn", "Te", "Zn", "Se", "Zn", "S", "Zn", "Se", "Zn", "Te", "Zn", "S", "Zn", "Se", "Zn", "S", "Zn", "Se", "Zn", "S", "Zn", "Se", "Zn", "Se", "Zn", "Te", "Zn", "S", "Zn", "Se", "Zn", "Se", "Zn", "Te", "Zn", "Se", "Zn", "S", "Zn", "Se", "Zn", "Te", "Zn", "S", "Zn", "Se", "Zn", "S", "Zn", "Se", "Zn", "S", "Zn", "Se", "Zn", "Se", "Zn", "Te", "Al", "As", "Al", "As", "Al", "As", "Al", "As", "Al", "As", "Al", "As", "Al", "Sb", "Al", "As", "Al", "As", "Al", "P", "Al", "P", "Al", "As", "Al", "As", "Al", "As", "Al", "P", "Al", "As", "Al", "As", "Al", "As", "Al", "As", "Al", "As", "Al", "As", "Al", "As", "Al", "Sb", "Al", "As", "Al", "As", "Al", "P", "Al", "P", "Al", "As", "Al", "As", "Al", "As", "Al", "P", "Al", "As"], "positions_A": [[0.055, 11.257, 1.063], [7.982, 1.427, 2.918], [2.001, 2.664, 2.895], [2.016, 4.208, 1.021], [0.005, 0.213, 4.912], [7.982, 1.423, 7.045], [2.074, 2.725, 7.088], [2.013, 4.201, 4.972], [7.98, 5.57, 1.001], [7.987, 7.058, 2.937], [2.07, 8.424, 2.845], [2.023, 9.924, 1.023], [7.906, 5.706, 4.986], [0.001, 7.053, 7.039], [2.005, 8.489, 7.142], [2.015, 9.915, 4.973], [3.954, 0.024, 1.003], [4.002, 1.42, 2.929], [5.986, 2.729, 2.962], [5.968, 4.199, 1.014], [3.988, 0.268, 4.987], [4.007, 1.415, 7.047], [5.921, 2.795, 7.001], [5.97, 4.198, 4.964], [4.0, 5.638, 1.061], [3.995, 7.049, 2.933], [5.916, 8.382, 2.888], [5.977, 9.932, 1.023], [4.071, 5.765, 4.916], [3.999, 7.049, 7.033], [5.993, 8.453, 7.09], [5.974, 9.925, 4.968], [0.055, 11.257, 9.043], [7.982, 1.427, 10.898], [2.001, 2.664, 10.874], [2.016, 4.208, 9.001], [0.005, 0.213, 12.891], [7.982, 1.423, 15.025], [2.074, 2.725, 15.068], [2.013, 4.201, 12.952], [7.98, 5.57, 8.981], [7.987, 7.058, 10.916], [2.07, 8.424, 10.825], [2.023, 9.924, 9.003], [7.906, 5.706, 12.966], [0.001, 7.053, 15.019], [2.005, 8.489, 15.121], [2.015, 9.915, 12.952], [3.954, 0.024, 8.982], [4.002, 1.42, 10.909], [5.986, 2.729, 10.942], [5.968, 4.199, 8.994], [3.988, 0.268, 12.967], [4.007, 1.415, 15.027], [5.921, 2.795, 14.981], [5.97, 4.198, 12.944], [4.0, 5.638, 9.041], [3.995, 7.049, 10.913], [5.916, 8.382, 10.868], [5.977, 9.932, 9.002], [4.071, 5.765, 12.895], [3.999, 7.049, 15.013], [5.993, 8.453, 15.07], [5.974, 9.925, 12.948], [0.0, 11.297, 16.952], [7.981, 1.424, 18.957], [2.021, 2.812, 18.96], [2.03, 4.212, 16.961], [7.984, 0.006, 20.975], [7.982, 1.427, 22.975], [2.04, 2.788, 22.971], [2.035, 4.208, 20.966], [7.944, 5.518, 17.045], [7.984, 7.053, 18.951], [2.012, 8.476, 18.957], [2.028, 9.915, 16.965], [7.989, 5.554, 20.875], [7.986, 7.054, 22.975], [2.139, 8.513, 22.974], [2.028, 9.916, 20.962], [3.995, 0.062, 16.932], [4.003, 1.418, 18.957], [5.966, 2.847, 18.921], [5.955, 4.207, 16.962], [4.002, 0.072, 20.996], [4.004, 1.426, 22.975], [5.95, 2.823, 23.01], [5.957, 4.205, 20.965], [4.036, 5.649, 16.925], [4.002, 7.047, 18.956], [5.978, 8.485, 18.963], [5.963, 9.915, 16.965], [3.999, 5.686, 21.004], [4.004, 7.045, 22.977], [5.855, 8.523, 22.968], [5.963, 9.916, 20.961], [0.0, 11.297, 24.961], [7.981, 1.424, 26.966], [2.021, 2.812, 26.97], [2.03, 4.212, 24.97], [7.984, 0.006, 28.985], [7.982, 1.427, 30.984], [2.04, 2.788, 30.981], [2.035, 4.208, 28.975], [7.944, 5.518, 25.054], [7.984, 7.053, 26.961], [2.012, 8.476, 26.966], [2.028, 9.915, 24.975], [7.989, 5.554, 28.885], [7.986, 7.054, 30.984], [2.139, 8.513, 30.984], [2.028, 9.916, 28.971], [3.995, 0.062, 24.941], [4.003, 1.418, 26.967], [5.966, 2.847, 26.931], [5.955, 4.207, 24.971], [4.002, 0.072, 29.005], [4.004, 1.426, 30.985], [5.95, 2.823, 31.02], [5.957, 4.205, 28.975], [4.036, 5.649, 24.935], [4.002, 7.047, 26.965], [5.978, 8.485, 26.973], [5.963, 9.915, 24.975], [3.999, 5.686, 29.013], [4.004, 7.045, 30.987], [5.855, 8.523, 30.977], [5.963, 9.916, 28.971]]}, "superlattice_after_relaxing": {"cell_A": [[7.99, 0.0, 0.0], [0.0, 11.3, 0.0], [0.0, 0.0, 31.979]], "symbols": ["Zn", "S", "Zn", "Se", "Zn", "Se", "Zn", "Te", "Zn", "Se", "Zn", "S", "Zn", "Se", "Zn", "Te", "Zn", "S", "Zn", "Se", "Zn", "S", "Zn", "Se", "Zn", "S", "Zn", "Se", "Zn", "Se", "Zn", "Te", "Zn", "S", "Zn", "Se", "Zn", "Se", "Zn", "Te", "Zn", "Se", "Zn", "S", "Zn", "Se", "Zn", "Te", "Zn", "S", "Zn", "Se", "Zn", "S", "Zn", "Se", "Zn", "S", "Zn", "Se", "Zn", "Se", "Zn", "Te", "Al", "As", "Al", "As", "Al", "As", "Al", "As", "Al", "As", "Al", "As", "Al", "Sb", "Al", "As", "Al", "As", "Al", "P", "Al", "P", "Al", "As", "Al", "As", "Al", "As", "Al", "P", "Al", "As", "Al", "As", "Al", "As", "Al", "As", "Al", "As", "Al", "As", "Al", "As", "Al", "Sb", "Al", "As", "Al", "As", "Al", "P", "Al", "P", "Al", "As", "Al", "As", "Al", "As", "Al", "P", "Al", "As"], "positions_A": [[0.072, 11.275, 0.952], [7.982, 1.355, 2.896], [2.013, 2.58, 2.858], [2.059, 4.133, 0.959], [0.007, 0.137, 4.884], [7.984, 1.342, 7.024], [2.074, 2.652, 7.054], [2.012, 4.128, 4.932], [7.986, 5.483, 1.037], [7.982, 6.972, 2.974], [2.071, 8.333, 2.8], [2.06, 9.881, 0.978], [7.904, 5.634, 5.011], [0.006, 6.974, 7.056], [2.012, 8.41, 7.11], [2.011, 9.828, 4.931], [3.949, 0.087, 0.934], [4.004, 1.341, 2.954], [5.973, 2.647, 2.95], [5.93, 4.131, 0.991], [3.988, 0.171, 4.995], [4.005, 1.332, 7.045], [5.918, 2.713, 6.991], [5.971, 4.121, 4.95], [3.998, 5.726, 0.88], [3.998, 6.965, 2.889], [5.916, 8.303, 2.83], [5.951, 9.904, 0.97], [4.073, 5.689, 4.878], [4.003, 6.965, 7.009], [5.997, 8.372, 7.061], [5.98, 9.837, 4.927], [0.058, 11.18, 9.025], [7.983, 1.343, 10.89], [2.005, 2.583, 10.872], [2.018, 4.12, 8.987], [-0.001, 0.127, 12.883], [7.961, 1.426, 14.999], [2.07, 2.758, 15.186], [2.019, 4.103, 12.96], [7.981, 5.485, 8.992], [7.991, 6.983, 10.921], [2.074, 8.359, 10.815], [2.025, 9.842, 8.977], [7.901, 5.586, 12.932], [-0.026, 6.969, 14.977], [1.995, 8.41, 15.135], [2.017, 9.836, 12.947], [3.958, -0.061, 8.984], [4.002, 1.331, 10.914], [5.981, 2.641, 10.938], [5.967, 4.115, 8.99], [3.997, 0.187, 12.979], [4.025, 1.405, 15.035], [5.921, 2.895, 15.127], [5.965, 4.1, 12.942], [3.998, 5.56, 9.028], [3.995, 6.972, 10.904], [5.918, 8.309, 10.87], [5.981, 9.845, 8.986], [4.077, 5.661, 12.868], [4.021, 6.97, 14.994], [5.998, 8.453, 15.165], [5.974, 9.837, 12.964], [-0.005, 11.326, 17.007], [7.983, 1.495, 18.974], [2.011, 2.892, 19.001], [1.997, 4.29, 17.025], [7.983, 0.077, 20.994], [7.981, 1.504, 22.988], [2.039, 2.863, 22.996], [2.036, 4.282, 21.001], [7.942, 5.621, 16.997], [7.984, 7.138, 18.918], [2.007, 8.567, 18.991], [2.003, 9.95, 16.98], [7.989, 5.623, 20.848], [7.985, 7.126, 22.957], [2.138, 8.59, 23.001], [2.03, 9.997, 20.996], [3.999, 0.047, 16.943], [4.0, 1.49, 18.923], [5.977, 2.92, 18.94], [5.984, 4.288, 17.003], [4.0, 0.159, 20.988], [4.002, 1.503, 22.978], [5.949, 2.899, 23.025], [5.954, 4.278, 20.982], [4.035, 5.623, 17.043], [3.998, 7.134, 18.985], [5.981, 8.567, 19.016], [5.987, 9.954, 17.019], [3.997, 5.764, 21.025], [4.002, 7.123, 22.997], [5.853, 8.598, 22.995], [5.957, 9.998, 21.002], [-0.001, 11.373, 24.973], [7.978, 1.505, 26.972], [2.02, 2.889, 26.978], [2.028, 4.29, 24.985], [7.989, 0.078, 28.98], [8.002, 1.439, 31.001], [2.043, 2.795, 30.906], [2.031, 4.294, 28.978], [7.942, 5.595, 25.049], [7.98, 7.118, 26.965], [2.01, 8.536, 26.986], [2.026, 9.989, 25.002], [7.992, 5.653, 28.919], [8.004, 7.106, 31.06], [2.125, 8.605, 31.006], [2.022, 9.983, 28.985], [3.995, 0.138, 24.945], [4.005, 1.496, 26.97], [5.967, 2.933, 26.941], [5.954, 4.284, 24.98], [3.997, 0.128, 28.996], [3.985, 1.441, 30.979], [5.948, 2.773, 30.933], [5.959, 4.289, 28.993], [4.035, 5.722, 24.946], [4.004, 7.115, 26.973], [5.979, 8.553, 26.98], [5.963, 9.992, 24.994], [3.992, 5.774, 29.032], [3.98, 7.146, 30.987], [5.864, 8.547, 30.933], [5.969, 9.986, 28.97]]}, "run_times": ["r²SCAN+rVV10 relaxation of a strained layer in VASP, 2 runs (32 atoms): 1,248 to 1,909 s each on 16 vCPUs (AMD EPYC).", "r²SCAN and HSE06 levels of a strained layer in VASP, 2 runs (32 atoms): 410 to 2,254 s each on 16 vCPUs (AMD EPYC).", "r²SCAN levels of a strained layer, without and with spin–orbit coupling, in VASP, 2 runs (32 atoms): 229 to 670 s each on 16 vCPUs (AMD EPYC).", "r²SCAN relaxation of the superlattice in VASP (128 atoms): 2,249 s on 60 vCPUs (AMD EPYC)."]}